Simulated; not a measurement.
{"formula": "Sc2Mg3Hf2", "space_group": "Cmmm", "property": "optical response and colour of a metal", "method": {"name": "r²SCAN", "program": "dft", "known_error": "In our tests on 21 metals, its reflectance near 633 nm missed the measured one by 4 percentage points in the median, but by 19 to 28 in copper, TiN and AuAl₂, and in an earlier test by 38 in VN."}, "notes": ["The spectrum is that of independent particles, without local fields or spin–orbit coupling. The free electrons' damping isn't calculated, but taken as 0.1 eV. The transitions between bands are smeared by 0.1 eV, and their lifetimes, which would smooth peaks and dips, are left out.", "A reflectance is a flat surface's at normal incidence, and the colour is that of its mirror reflection in daylight. They and ε are means over polarisations. The film is free-standing and has that mean ε, and the sunlight is AM1.5G. The sphere is far smaller than the wavelength, and a value for a range is a mean over photon energy.", "The lowest plasmon is taken as the first energy at which ε₁ rises through zero with an ε₂ under 2, or under 5 if that zero is sharp. The strongest peak of energy loss can lie far higher. Over 8 eV ε₁ often grazes zero, so the plasmon can be many eV wide, and another zero could have counted. Its energy hasn't been tested against measurement."], "values": {"unscreened_plasma_energy_of_free_electrons_eV": 2.76, "least_unscreened_plasma_energy_over_polarisations_eV": 1.95, "polarisation_of_plasmon_and_onset": "along c", "lowest_plasmon_eV": 13.54, "interband_onset_eV": null, "reflectance_percent": {"450 nm": 59, "550 nm": 63, "633 nm": 65, "650 nm": 66}, "permittivity_at_633_nm": {"ε1": -9.6, "ε2": 22}, "interband_ε2": {"0.5 eV": 44, "0.75 eV": 45, "1 eV": 49, "1.25 eV": 49, "1.5 eV": 44, "2 eV": 21, "3 eV": 12, "5 eV": 4.1}, "plasmonic_quality_−ε1/ε2_at_633_nm": 0.45, "colour_CIELAB": {"L*": 83, "a*": 1, "b*": 3, "C*": 4}, "sunlight_absorbed_by_an_opaque_piece_percent": 36, "daylight_through_a_10_nm_film_percent": 22, "width_of_hyperbolic_range_eV": 0.0, "absorption_of_a_small_sphere_in_water_um2_per_um3": {"400 to 700 nm": 16, "700 to 1350 nm": 3.3}, "mean_interband_ε2_from_800_to_2500_nm": 47}, "structure": {"cell": {"a": 4.93, "b": 21.323, "c": 3.114}, "sites": [["Sc", "4i", 0, 0.1523, 0], ["Mg", "2a", 0, 0, 0], ["Mg", "4j", 0, 0.4256, 0.5], ["Hf", "4j", 0, 0.2796, 0.5]], "relaxed_in": "r²SCAN", "starting_structure": "a calculated one from the Alexandria database"}, "ground_state": {"method": "r²SCAN", "program": "dft", "energy_above_hull_meV_per_atom": 62, "magnetic_order": "none"}, "notes_on_the_results": {"notes": ["The free electrons' plasma energy is 2.76 eV (3.1 along a, 1.9 along b and 3.1 along c). The plasmon is given for light polarised along c, where the crystal conducts best. That polarisation's ε₁ first rises through zero at 0.65 eV, but with an ε₂ of 32 that is too damped to count as a plasmon. The lowest zero that is sharp, or has little loss, is the plasmon at 13.54 eV.", "Up to 8 eV, the mean ε₂ of the transitions between bands has a local peak of 52 at 0.9 eV. For light polarised along c, the ε₂ of the transitions between bands is already over 1 at 0.3 eV, the lowest energy that is looked at, so no onset is given. A clear window, in which it stays under 1 just above the plasmon, is looked for only where the plasmon lies under 5 eV.", "At 633 nm, depending on the polarisation, it reflects 60% along a, 70% along b and 65% along c, a contrast of 10 points.", "The absorption of a small sphere of it in water has no strong, clear peak between 0.5 and 5 eV, but rises to 121 μm² per μm³ by 5 eV. The sphere's plasmon needs ε₁ near −3.5 and a small ε₂.", "From 0.3 eV, the lowest energy that is looked at, to 0.65 eV, ε₁ is negative for one polarisation and positive for another, and that is the widest of several such stretches. But to count as hyperbolic it has to be larger in size than ε₂ in both, and no such range is 0.05 eV wide. Within that stretch it comes nearest at 0.35 eV, where ε is −26 + 65i along a, 34 + 45i along b and −56 + 78i along c."]}, "run_times": {"this_property": ["r²SCAN single point with independent-particle optics (7 atoms, 378 k-points, 189-point k-mesh for the optics, 120 bands, k·p interpolation between the k-points): 91 s on 4 vCPUs (Intel Xeon)."]}}